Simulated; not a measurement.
{"material": "amorphous Ge₀.₆B₀.₄O₁.₈ on GaN", "family": "amorphous insulators on GaN and silicon carbide", "design": {"channel": "GaN", "host": "Ge", "guest": "B", "share": 0.4, "nitrogen": 0}, "what": "one cell of amorphous Ge₀.₆B₀.₄O₁.₈", "formula": "B18Ge27O81", "method": "Quenched from the melt with the learned potential PET-MAD, which also gave the vibrations, and relaxed with its cell in r²SCAN (our DFT code). The gap with vibrations is from one snapshot, so its difference from the gap at rest is noisy. A gap is at Γ. It passes over one filled level for every 20 anions, and up to as many empty ones that are spread over fewer than ten atoms. The optical permittivity is from r²SCAN in VASP.", "check_against_measurements": {"summary": "Barriers for holes were compared with 18 photoemission values from three groups, mostly of simple oxides on GaN. A change of insulator within one group's values was 0.63 eV off, against 1.03 eV for predicting no change, but among the metal oxides alone it was hardly better than predicting no change. Barriers for electrons failed the same check (1.6 eV off, no better than no change), and oxynitrides, the interface's own dipole and the other properties are unchecked.", "properties": {"barrier for holes": {"bar": "missed, with an error in a change of 0.63 eV, where 0.5 was allowed and predicting no change gives 1.03", "least_change_taken_as_resolved": "0.65 eV"}}, "failed": {"barrier for electrons": "an error in a change of 1.63 eV, against a bar of 0.50 and 1.60 for predicting no change"}}, "known_limit": "Against 12 measured cases on GaN and SiC, ten of this method's conduction edges were within about 0.8 eV, as often high as low. MgO's was about 3 eV too low, and that of an oxide of Al and Ti 1.5 eV too high. So a change in the barrier for electrons between insulators was no better than predicting none.", "caveats": ["By our own rule, a cell is partly crystallised if its cations' strongest Bragg peak is over half a perfect crystal's. Glassy ones have 0.15 to 0.4 of it, and some lie between.", "The hybrid's gaps of these glasses can miss those of real films by about 2 eV either way. Silica's is 9.9 eV against a measured 8.9 (Afanas'ev and Stesmans, 2000), and MgO's barriers on GaN are 2.3 eV for holes and 0.1 for electrons, against a measured 1.2 and 2.8 (Supardan and colleagues, 2019)."], "quench_ps": 14.7, "partly_crystallised": false, "density_g_cm3": 2.934, "optical_permittivity_zz": 2.302, "gap_ev": {"r2scan": 4.619, "hse06": 5.873, "dielectric_dependent_pbe0": 8.664, "dielectric_dependent_pbe0_with_vibrations": 8.167}, "cations": {"B": {"anions_around": 3.0, "median_bond_angstrom": 1.369}, "Ge": {"anions_around": 4.0, "median_bond_angstrom": 1.746}}, "largest_force_left_ev_angstrom": 0.042, "structure_from_learned_potential": {"lattice_angstrom": [[12.494, 0.0, 0.0], [0.0, 12.494, 0.0], [0.0, 0.0, 12.494]], "sites_fractional": [["B", 0.8297, 0.664, 0.3616], ["Ge", 0.7066, 0.2504, 0.0612], ["O", 0.9505, 0.4664, 0.4046], ["O", 0.8332, 0.5296, 0.6501], ["Ge", 0.9682, 0.8561, 0.9875], ["B", 0.2506, 0.3196, 0.5019], ["O", 0.4588, 0.1267, 0.4262], ["Ge", 0.1457, 0.8771, 0.3248], ["O", 0.9751, 0.1883, 0.2182], ["O", 0.8659, 0.9679, 0.3682], ["O", 0.2878, 0.7119, 0.7009], ["O", 0.697, 0.3553, 0.1534], ["Ge", 0.9273, 0.6054, 0.0695], ["O", 0.7877, 0.5974, 0.0733], ["B", 0.5407, 0.4744, 0.9811], ["O", 0.7466, 0.1626, 0.7144], ["B", 0.4417, 0.2206, 0.7272], ["O", 0.0873, 0.9216, 0.0128], ["Ge", 0.3746, 0.085, 0.1158], ["O", 0.0065, 0.7991, 0.6351], ["O", 0.6879, 0.3819, 0.7428], ["O", 0.1348, 0.1362, 0.0699], ["Ge", 0.5335, 0.6095, 0.5191], ["O", 0.7381, 0.1208, 0.4916], ["O", 0.7933, 0.7476, 0.3019], ["O", 0.9912, 0.594, 0.197], ["O", 0.6544, 0.3475, 0.3385], ["O", 0.2717, 0.3482, 0.9158], ["Ge", 0.6701, 0.2521, 0.791], ["O", 0.264, 0.9052, 0.3971], ["O", 0.956, 0.1622, 0.4665], ["Ge", 0.0943, 0.3059, 0.6687], ["O", 0.8979, 0.6808, 0.4458], ["O", 0.7151, 0.2622, 0.9225], ["O", 0.1914, 0.2721, 0.7617], ["B", 0.9914, 0.1237, 0.5636], ["Ge", 0.6569, 0.7601, 0.8932], ["O", 0.7123, 0.8437, 0.7979], ["O", 0.9502, 0.4926, 0.9891], ["Ge", 0.0686, 0.2421, 0.13], ["O", 0.9852, 0.0159, 0.5849], ["O", 0.4157, 0.6643, 0.5719], ["Ge", 0.0004, 0.5848, 0.4611], ["Ge", 0.9651, 0.5279, 0.6943], ["Ge", 0.4322, 0.6485, 0.8761], ["O", 0.1927, 0.9286, 0.5771], ["O", 0.254, 0.2295, 0.4379], ["B", 0.5859, 0.074, 0.0794], ["O", 0.1515, 0.7753, 0.8169], ["B", 0.8681, 0.1811, 0.1987], ["O", 0.4975, 0.0183, 0.1107], ["Ge", 0.7051, 0.0697, 0.6172], ["O", 0.8013, 0.1609, 0.2838], ["O", 0.1141, 0.9841, 0.2403], ["O", 0.1121, 0.6251, 0.3902], ["O", 0.8289, 0.1904, 0.0974], ["O", 0.0144, 0.3203, 0.0271], ["O", 0.0103, 0.4004, 0.7309], ["Ge", 0.3638, 0.1995, 0.3532], ["O", 0.1524, 0.3266, 0.2053], ["B", 0.6483, 0.7979, 0.5115], ["O", 0.6702, 0.0261, 0.028], ["O", 0.3266, 0.1316, 0.2393], ["O", 0.6128, 0.5449, 0.6134], ["B", 0.0338, 0.4272, 0.016], ["B", 0.7174, 0.5762, 0.9915], ["O", 0.7, 0.9254, 0.2191], ["Ge", 0.1505, 0.0018, 0.106], ["B", 0.2791, 0.3059, 0.815], ["O", 0.7428, 0.3856, 0.5063], ["O", 0.6852, 0.8821, 0.4524], ["O", 0.8323, 0.3857, 0.283], ["O", 0.9798, 0.6295, 0.7893], ["O", 0.374, 0.9564, 0.5433], ["O", 0.5899, 0.1809, 0.0974], ["O", 0.2871, 0.9813, 0.0841], ["O", 0.4318, 0.5935, 0.7469], ["O", 0.3444, 0.4012, 0.115], ["O", 0.4192, 0.3241, 0.3189], ["O", 0.5187, 0.7579, 0.8756], ["O", 0.9836, 0.7228, 0.0241], ["O", 0.1299, 0.4758, 0.0368], ["O", 0.4648, 0.5537, 0.9708], ["Ge", 0.0569, 0.901, 0.5546], ["O", 0.6447, 0.4955, 0.0032], ["Ge", 0.4505, 0.0717, 0.5547], ["Ge", 0.7179, 0.4545, 0.6284], ["Ge", 0.8456, 0.1024, 0.4037], ["O", 0.2228, 0.5539, 0.2177], ["O", 0.3822, 0.2961, 0.7786], ["O", 0.5423, 0.201, 0.7649], ["Ge", 0.7327, 0.9146, 0.0836], ["Ge", 0.1158, 0.6367, 0.2513], ["O", 0.3362, 0.388, 0.5159], ["O", 0.6049, 0.7128, 0.4585], ["O", 0.1511, 0.7709, 0.2323], ["O", 0.49, 0.5277, 0.4138], ["O", 0.6804, 0.8011, 0.0245], ["O", 0.7153, 0.6329, 0.8961], ["O", 0.8705, 0.9235, 0.0615], ["O", 0.1573, 0.3476, 0.5521], ["O", 0.0239, 0.189, 0.6444], ["B", 0.2475, 0.7272, 0.8027], ["B", 0.8609, 0.4718, 0.3428], ["O", 0.5104, 0.3687, 0.9761], ["O", 0.5607, 0.3378, 0.502], ["Ge", 0.4504, 0.3961, 0.4342], ["O", 0.3775, 0.186, 0.0189], ["B", 0.3785, 0.6555, 0.6734], ["O", 0.9465, 0.8508, 0.849], ["B", 0.7278, 0.3621, 0.2573], ["B", 0.2751, 0.9296, 0.5046], ["Ge", 0.3796, 0.3245, 0.0039], ["B", 0.6557, 0.3538, 0.4476], ["O", 0.3955, 0.1656, 0.6443], ["O", 0.0481, 0.568, 0.589], ["O", 0.7993, 0.5631, 0.3318], ["O", 0.5709, 0.0313, 0.6099], ["O", 0.6551, 0.796, 0.6216], ["B", 0.7097, 0.8633, 0.6901], ["O", 0.766, 0.9499, 0.6542], ["Ge", 0.2136, 0.4371, 0.1426], ["O", 0.3029, 0.6983, 0.8934], ["Ge", 0.7626, 0.8796, 0.3351], ["Ge", 0.0214, 0.7628, 0.7692], ["O", 0.0466, 0.8579, 0.4215]]}, "structure_after_r2scan": {"lattice_angstrom": [[12.731, -0.146, -0.22], [-0.146, 12.644, -0.228], [-0.22, -0.228, 12.144]], "sites_fractional": [["B", 0.8278, 0.662, 0.3588], ["Ge", 0.7066, 0.2453, 0.0629], ["O", 0.955, 0.4739, 0.3931], ["O", 0.8345, 0.5269, 0.6673], ["Ge", 0.959, 0.8554, 0.9803], ["B", 0.2483, 0.3113, 0.4888], ["O", 0.4575, 0.1165, 0.4255], ["Ge", 0.1514, 0.8869, 0.3202], ["O", 0.9746, 0.1955, 0.2278], ["O", 0.8602, 0.9592, 0.3747], ["O", 0.2804, 0.697, 0.6982], ["O", 0.6875, 0.3481, 0.1579], ["Ge", 0.9378, 0.6138, 0.0653], ["O", 0.8013, 0.6092, 0.0716], ["B", 0.5449, 0.4847, 0.9946], ["O", 0.7463, 0.1757, 0.7121], ["B", 0.4496, 0.2256, 0.7322], ["O", 0.0619, 0.9453, 0.0032], ["Ge", 0.3703, 0.0897, 0.0929], ["O", 0.0182, 0.7885, 0.627], ["O", 0.6745, 0.3901, 0.7498], ["O", 0.1299, 0.1507, 0.0744], ["Ge", 0.5297, 0.6069, 0.5234], ["O", 0.7354, 0.1123, 0.4915], ["O", 0.7846, 0.7423, 0.3022], ["O", 0.9999, 0.6029, 0.1974], ["O", 0.6469, 0.3383, 0.3449], ["O", 0.2863, 0.3724, 0.9114], ["Ge", 0.671, 0.2602, 0.7928], ["O", 0.2661, 0.9206, 0.4002], ["O", 0.9533, 0.1529, 0.4819], ["Ge", 0.1033, 0.308, 0.656], ["O", 0.8993, 0.6829, 0.4444], ["O", 0.7227, 0.2735, 0.9263], ["O", 0.2148, 0.3022, 0.7402], ["B", 0.0017, 0.1133, 0.5742], ["Ge", 0.6523, 0.7486, 0.8823], ["O", 0.714, 0.844, 0.8068], ["O", 0.9568, 0.4984, 0.9854], ["Ge", 0.0639, 0.2514, 0.1404], ["O", 0.9944, 0.007, 0.5937], ["O", 0.4113, 0.6533, 0.5733], ["Ge", 0.0022, 0.5927, 0.4578], ["Ge", 0.9691, 0.5206, 0.6943], ["Ge", 0.429, 0.6362, 0.8707], ["O", 0.197, 0.921, 0.585], ["O", 0.2567, 0.2173, 0.4284], ["B", 0.5799, 0.0667, 0.0587], ["O", 0.1588, 0.7737, 0.8214], ["B", 0.8692, 0.181, 0.2058], ["O", 0.4853, 0.018, 0.0763], ["Ge", 0.7032, 0.0712, 0.6212], ["O", 0.8057, 0.1527, 0.289], ["O", 0.1217, 0.9894, 0.2332], ["O", 0.1133, 0.643, 0.3989], ["O", 0.827, 0.1907, 0.1018], ["O", 0.0039, 0.3291, 0.0406], ["O", 0.0123, 0.3924, 0.7175], ["Ge", 0.3665, 0.1876, 0.3486], ["O", 0.1527, 0.3357, 0.2181], ["B", 0.6394, 0.7976, 0.5119], ["O", 0.6643, 0.0137, 0.0193], ["O", 0.3329, 0.1181, 0.228], ["O", 0.6193, 0.5572, 0.6199], ["B", 0.0328, 0.4312, 0.0215], ["B", 0.7238, 0.5842, 0.9929], ["O", 0.694, 0.918, 0.2168], ["Ge", 0.1451, 0.0158, 0.0955], ["B", 0.2972, 0.3273, 0.8084], ["O", 0.7368, 0.3874, 0.5165], ["O", 0.6766, 0.878, 0.4508], ["O", 0.8223, 0.3787, 0.294], ["O", 0.9962, 0.6231, 0.7923], ["O", 0.3733, 0.9586, 0.5608], ["O", 0.5899, 0.1728, 0.0789], ["O", 0.2726, 0.9962, 0.0511], ["O", 0.4063, 0.5661, 0.7439], ["O", 0.3422, 0.4078, 0.1272], ["O", 0.4229, 0.3103, 0.3171], ["O", 0.522, 0.7328, 0.8381], ["O", 0.9947, 0.7315, 0.026], ["O", 0.1321, 0.4733, 0.0403], ["O", 0.468, 0.5584, 0.9771], ["Ge", 0.0634, 0.8958, 0.5544], ["O", 0.6473, 0.5123, 0.0162], ["Ge", 0.4519, 0.0716, 0.5592], ["Ge", 0.7146, 0.4616, 0.6392], ["Ge", 0.8443, 0.0933, 0.4109], ["O", 0.2252, 0.5595, 0.2302], ["O", 0.3996, 0.305, 0.7854], ["O", 0.547, 0.2001, 0.773], ["Ge", 0.7189, 0.9026, 0.077], ["Ge", 0.1237, 0.646, 0.2563], ["O", 0.3318, 0.3821, 0.5101], ["O", 0.5902, 0.7121, 0.4592], ["O", 0.1633, 0.7758, 0.2311], ["O", 0.4901, 0.5169, 0.4158], ["O", 0.6528, 0.7907, 0.0213], ["O", 0.7212, 0.6308, 0.8909], ["O", 0.8528, 0.9039, 0.0515], ["O", 0.1521, 0.3379, 0.5285], ["O", 0.0529, 0.1787, 0.6511], ["B", 0.2497, 0.7222, 0.804], ["B", 0.8592, 0.4719, 0.3398], ["O", 0.5151, 0.3799, 0.9971], ["O", 0.5571, 0.3367, 0.5119], ["Ge", 0.4484, 0.3877, 0.437], ["O", 0.3733, 0.2011, 0.0124], ["B", 0.3654, 0.6369, 0.6705], ["O", 0.9468, 0.8379, 0.837], ["B", 0.7189, 0.3556, 0.2655], ["B", 0.2766, 0.9328, 0.5136], ["Ge", 0.3833, 0.3388, 0.0102], ["B", 0.6496, 0.351, 0.4568], ["O", 0.4008, 0.1714, 0.6448], ["O", 0.0459, 0.5627, 0.5878], ["O", 0.7989, 0.5602, 0.3259], ["O", 0.5713, 0.0321, 0.6131], ["O", 0.6518, 0.8007, 0.6249], ["B", 0.7078, 0.8683, 0.6977], ["O", 0.7613, 0.9575, 0.6689], ["Ge", 0.2143, 0.4414, 0.1525], ["O", 0.3111, 0.6994, 0.8955], ["Ge", 0.7553, 0.8728, 0.3359], ["Ge", 0.0317, 0.7548, 0.7656], ["O", 0.0502, 0.8684, 0.412]]}, "run_times": ["r²SCAN and HSE06 on the channel's crystal in our DFT code (4 atoms): 11 s on 16 vCPUs (Intel Xeon).", "melt, quench and vibrations of the glass with PET-MAD, 6 runs (126 atoms): 2,141 to 2,274 s each on 4 vCPUs (AMD EPYC).", "r²SCAN relaxation of the glass in our DFT code, 6 runs (126 atoms): 242 to 1,157 s each on 16 vCPUs (AMD EPYC, Intel Xeon).", "levels of the glass in our DFT code, once with HSE06 and twice with dielectric-dependent PBE0, 6 runs (126 atoms): 483 to 1,275 s each on 16 vCPUs (AMD EPYC, Intel Xeon).", "melt and quench of the insulator on the channel with PET-MAD, 10 runs (303 atoms): 736 to 1,977 s each on 16 vCPUs (AMD EPYC, Intel Xeon).", "r²SCAN relaxation of the stack in our DFT code, 10 runs (393 atoms): 445 to 1,421 s each on 16 vCPUs (AMD EPYC, Intel Xeon)."]}